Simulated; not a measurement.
{"formula": "V2O5", "space_group": "P2_1/m", "property": "electric field gradients and quadrupole couplings", "method": {"name": "r²SCAN+rVV10", "program": "dft", "known_error": "In our tests on 74 crystals, 83 quadrupole couplings of various elements lay typically 10% from the measured ones, and within 25% four times in five, though small ones can be far off."}, "notes": ["The gradients are for atoms at rest. Vzz is the tensor's principal value of largest size. A coupling is the size of eQVzz/h, for the isotope's tabulated quadrupole moment Q (Stone, IAEA, INDC(NDS)-0833, 2021). A site's number counts its element's sites in the structure's order.", "The remaining notes are on the crystal's structure and ground state.", "The measured crystal that matches it was made under high pressure, and may be only metastable at normal pressure.", "A real form can lie above another if it is made at high pressure or temperature. DFT can also misrank two forms, as r²SCAN puts rutile above anatase, and hcp Co above bcc.", "The gap in r²SCAN+rVV10 is typically 20 to 30% too narrow, by our tests."], "caution": "Some of these results are doubtful; see the notes after them.", "values": {"sites": {"V1": {"Vzz_1e21_V_per_m2": 3.33, "asymmetry": 0.42, "Vzz_axis": "at 47° to its shortest bond (to O)", "isotope": "51V", "quadrupole_coupling_size_MHz": 4.18, "highest_NQR_line_MHz": 0.88}, "V2": {"Vzz_1e21_V_per_m2": 4.67, "asymmetry": 0.52, "Vzz_axis": "at 83° to its shortest bond (to O)", "isotope": "51V", "quadrupole_coupling_size_MHz": 5.87, "highest_NQR_line_MHz": 1.22}, "O1": {"Vzz_1e21_V_per_m2": -2.95, "asymmetry": 0.43, "isotope": "17O", "quadrupole_coupling_size_MHz": 1.83, "highest_NQR_line_MHz": 0.53}, "O2": {"Vzz_1e21_V_per_m2": 3.19, "asymmetry": 0.82, "isotope": "17O", "quadrupole_coupling_size_MHz": 1.98, "highest_NQR_line_MHz": 0.539}, "O3": {"Vzz_1e21_V_per_m2": -2.19, "asymmetry": 0.81, "isotope": "17O", "quadrupole_coupling_size_MHz": 1.36, "highest_NQR_line_MHz": 0.37}, "O4": {"Vzz_1e21_V_per_m2": -3.1, "asymmetry": 0.36, "isotope": "17O", "quadrupole_coupling_size_MHz": 1.92, "highest_NQR_line_MHz": 0.561}, "O5": {"Vzz_1e21_V_per_m2": 5.45, "asymmetry": 0.21, "isotope": "17O", "quadrupole_coupling_size_MHz": 3.37, "highest_NQR_line_MHz": 1.0}}}, "structure": {"cell": {"a": 6.261, "b": 3.537, "c": 7.043, "beta": 90.46}, "sites": [["V", "2e", 0.1954, 0.25, 0.4002], ["V", "2e", 0.742, 0.25, 0.2181], ["O", "2e", 0.0369, 0.25, 0.1983], ["O", "2e", 0.261, 0.25, 0.6958], ["O", "2e", 0.4397, 0.25, 0.3242], ["O", "2e", 0.6765, 0.25, 0.0038], ["O", "2e", 0.8542, 0.25, 0.5325]], "relaxed_in": "r²SCAN+rVV10", "starting_structure": "a measured one from the Crystallography Open Database"}, "ground_state": {"method": "r²SCAN+rVV10", "program": "dft", "energy_above_hull_meV_per_atom": 16, "magnetic_order": "none"}, "notes_on_the_results": {"notes": ["By Löwdin's projections, V1's d orbitals hold 3.19 electrons, and dxy + dx²−y² − (dxz + dyz)/2 − dz² is +0.04, with z along the axis of Vzz; V2's d orbitals hold 3.21 electrons, and dxy + dx²−y² − (dxz + dyz)/2 − dz² is +0.20, with z along the axis of Vzz. These counts move charge from anions to cations, so they compare only between sites with like neighbours, and to about 0.03 electron. A positive imbalance makes Vzz more positive, but uneven p orbitals, which aren't counted, often outweigh it.", "Where the asymmetry is near 1, Vzz's sign and axis say little.", "The remaining notes are on the crystal's structure and ground state.", "The crystal lies 16 meV per atom above another structure of this formula, one from our own calculations in space group P4/n."]}, "run_times": {"this_property": ["r²SCAN+rVV10 single point with electric field gradients (14 atoms, 252 k-points): 7 s on 16 vCPUs (AMD EPYC).", "r²SCAN+rVV10 single point (14 atoms, 252 k-points): 10 s on 16 vCPUs (AMD EPYC).", "Together these used 4.5 vCPU-minutes."]}}